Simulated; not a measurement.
{"formula": "Na3MoO4F", "space_group": "Pnma", "property": "infrared spectrum", "method": {"name": "r²SCAN, from the harmonic vibrations at Γ and the Born charges", "program": "dft", "known_error": "In our tests of r²SCAN on 200 measured infrared and Raman lines of 41 crystals, half of the frequencies were within 1.6% and nine in ten within 7%, soft ones worst, but no intensity was compared with a measurement."}, "notes": ["By symmetry, the optical modes are 16Ag + 11B1g + 16B2g + 11B3g, seen in Raman spectra alone; 15B1u + 10B2u + 15B3u, seen in infrared spectra alone; and 11Au, seen in neither.", "Only a few kinds of bond are examined in naming a mode's motion, so it may also stretch others.", "The lines are at their harmonic, transverse frequencies. Stability away from Γ wasn't calculated. Intensities are areas, averaged over directions and for a mole of the formula as it's written. A relative one has the largest as 100, and is null where symmetry forbids the line. Brackets give the direction of the field that is absorbed. Only the main shares of the kinetic energy are given.", "The remaining notes are on the crystal's structure and ground state.", "In a wide-gap oxide of Ti, V, Nb, Ta, Mo or W, the gap in r²SCAN is typically 0 to 15% below the measured edge of absorption, by our tests."], "caution": "Some of these results are doubtful; see the notes after them.", "structure": {"cell": {"a": 5.544, "b": 7.48, "c": 12.807}, "sites": [["Na", "4c", 0.2259, 0.25, 0.1074], ["Na", "8d", 0.2251, 0.54, 0.8204], ["Mo", "4c", 0.2087, 0.25, 0.5844], ["O", "4c", 0.3228, 0.25, 0.4558], ["O", "4c", 0.3883, 0.25, 0.9201], ["O", "8d", 0.189, 0.5573, 0.1508], ["F", "4c", 0.0044, 0.25, 0.268]], "relaxed_in": "r²SCAN", "starting_structure": "a calculated one from the Materials Project"}, "values": {"infrared_active_lines": 40, "strongest_line_cm-1": 823, "its_intensity_km_per_mol": 665, "total_intensity_km_per_mol": 2929, "highest_polar_longitudinal_frequency_cm-1": 935, "lines": [{"frequency_cm-1": 61, "symmetry": "B3g", "relative_intensity": null, "raman_active": true, "kinetic_energy": "O 67%, Na 32%", "motion": "turns MoO₄ groups"}, {"frequency_cm-1": 61, "symmetry": "B1g", "relative_intensity": null, "raman_active": true, "kinetic_energy": "Na 36%, Mo 28%, O 25%"}, {"frequency_cm-1": 66, "symmetry": "Ag", "relative_intensity": null, "raman_active": true, "kinetic_energy": "O 32%, Na 31%, Mo 27%"}, {"frequency_cm-1": 69, "symmetry": "B1u (∥ c)", "relative_intensity": 0, "raman_active": false, "kinetic_energy": "Mo 57%, O 34%", "motion": "shifts MoO₄ groups"}, {"frequency_cm-1": 70, "symmetry": "Au", "relative_intensity": null, "raman_active": false, "kinetic_energy": "Mo 47%, O 41%", "motion": "shifts MoO₄ groups"}, {"frequency_cm-1": 84, "symmetry": "Ag", "relative_intensity": null, "raman_active": true, "kinetic_energy": "O 36%, Mo 36%, Na 21%", "motion": "shifts MoO₄ groups"}, {"frequency_cm-1": 86, "symmetry": "B1g", "relative_intensity": null, "raman_active": true, "kinetic_energy": "O 73%", "motion": "turns MoO₄ groups"}, {"frequency_cm-1": 88, "symmetry": "B2g", "relative_intensity": null, "raman_active": true, "kinetic_energy": "Mo 61%, O 35%", "motion": "shifts MoO₄ groups"}, {"frequency_cm-1": 90, "symmetry": "B3g", "relative_intensity": null, "raman_active": true, "kinetic_energy": "O 60%, Mo 36%"}, {"frequency_cm-1": 99, "symmetry": "B2g", "relative_intensity": null, "raman_active": true, "kinetic_energy": "Mo 50%, O 45%", "motion": "shifts MoO₄ groups"}, {"frequency_cm-1": 101, "symmetry": "B3u (∥ a)", "relative_intensity": 0, "raman_active": false, "kinetic_energy": "Mo 49%, O 45%", "motion": "shifts MoO₄ groups"}, {"frequency_cm-1": 102, "symmetry": "Ag", "relative_intensity": null, "raman_active": true, "kinetic_energy": "Mo 57%, O 31%", "motion": "shifts MoO₄ groups"}, {"frequency_cm-1": 102, "symmetry": "B2u (∥ b)", "relative_intensity": 4, "raman_active": false, "kinetic_energy": "O 58%, Na 33%"}, {"frequency_cm-1": 110, "symmetry": "B3g", "relative_intensity": null, "raman_active": true, "kinetic_energy": "O 61%, Mo 23%"}, {"frequency_cm-1": 116, "symmetry": "Au", "relative_intensity": null, "raman_active": false, "kinetic_energy": "O 83%", "motion": "turns MoO₄ groups"}, {"frequency_cm-1": 123, "symmetry": "B3u (∥ a)", "relative_intensity": 13, "raman_active": false, "kinetic_energy": "Na 61%, Mo 16%"}, {"frequency_cm-1": 129, "symmetry": "Ag", "relative_intensity": null, "raman_active": true, "kinetic_energy": "Na 75%, O 20%"}, {"frequency_cm-1": 133, "symmetry": "B2g", "relative_intensity": null, "raman_active": true, "kinetic_energy": "Na 69%, F 26%"}, {"frequency_cm-1": 134, "symmetry": "B1g", "relative_intensity": null, "raman_active": true, "kinetic_energy": "O 69%, Mo 18%", "motion": "turns MoO₄ groups"}, {"frequency_cm-1": 134, "symmetry": "B1u (∥ c)", "relative_intensity": 5, "raman_active": false, "kinetic_energy": "O 46%, Na 36%"}, {"frequency_cm-1": 136, "symmetry": "Au", "relative_intensity": null, "raman_active": false, "kinetic_energy": "Na 75%, O 22%"}, {"frequency_cm-1": 142, "symmetry": "B2g", "relative_intensity": null, "raman_active": true, "kinetic_energy": "Na 58%, O 31%"}, {"frequency_cm-1": 142, "symmetry": "B2u (∥ b)", "relative_intensity": 0, "raman_active": false, "kinetic_energy": "O 69%, Na 30%", "motion": "turns MoO₄ groups"}, {"frequency_cm-1": 147, "symmetry": "B1g", "relative_intensity": null, "raman_active": true, "kinetic_energy": "Na 50%, O 41%"}, {"frequency_cm-1": 148, "symmetry": "B3u (∥ a)", "relative_intensity": 0, "raman_active": false, "kinetic_energy": "Na 46%, O 27%, F 20%"}, {"frequency_cm-1": 149, "symmetry": "B3g", "relative_intensity": null, "raman_active": true, "kinetic_energy": "Na 97%"}, {"frequency_cm-1": 152, "symmetry": "Ag", "relative_intensity": null, "raman_active": true, "kinetic_energy": "Na 47%, O 38%"}, {"frequency_cm-1": 156, "symmetry": "B2u (∥ b)", "relative_intensity": 1, "raman_active": false, "kinetic_energy": "Na 47%, O 45%"}, {"frequency_cm-1": 158, "symmetry": "B1u (∥ c)", "relative_intensity": 0, "raman_active": false, "kinetic_energy": "Na 88%"}, {"frequency_cm-1": 161, "symmetry": "B2u (∥ b)", "relative_intensity": 0, "raman_active": false, "kinetic_energy": "Na 89%"}, {"frequency_cm-1": 161, "symmetry": "B1g", "relative_intensity": null, "raman_active": true, "kinetic_energy": "Na 89%"}, {"frequency_cm-1": 163, "symmetry": "B2g", "relative_intensity": null, "raman_active": true, "kinetic_energy": "O 54%, Na 38%"}, {"frequency_cm-1": 166, "symmetry": "B1u (∥ c)", "relative_intensity": 0, "raman_active": false, "kinetic_energy": "O 52%, Na 43%"}, {"frequency_cm-1": 169, "symmetry": "B3u (∥ a)", "relative_intensity": 1, "raman_active": false, "kinetic_energy": "O 52%, Na 29%"}, {"frequency_cm-1": 177, "symmetry": "Au", "relative_intensity": null, "raman_active": false, "kinetic_energy": "Na 67%, F 19%"}, {"frequency_cm-1": 177, "symmetry": "B3g", "relative_intensity": null, "raman_active": true, "kinetic_energy": "Na 72%, F 25%"}, {"frequency_cm-1": 181, "symmetry": "Au", "relative_intensity": null, "raman_active": false, "kinetic_energy": "Na 68%, O 23%"}, {"frequency_cm-1": 187, "symmetry": "Ag", "relative_intensity": null, "raman_active": true, "kinetic_energy": "Na 64%, F 34%"}, {"frequency_cm-1": 188, "symmetry": "B3u (∥ a)", "relative_intensity": 0, "raman_active": false, "kinetic_energy": "Na 74%, F 23%"}, {"frequency_cm-1": 202, "symmetry": "B2g", "relative_intensity": null, "raman_active": true, "kinetic_energy": "Na 93%"}, {"frequency_cm-1": 203, "symmetry": "Au", "relative_intensity": null, "raman_active": false, "kinetic_energy": "O 52%, Na 45%"}, {"frequency_cm-1": 212, "symmetry": "B1g", "relative_intensity": null, "raman_active": true, "kinetic_energy": "Na 95%"}, {"frequency_cm-1": 214, "symmetry": "B1u (∥ c)", "relative_intensity": 0, "raman_active": false, "kinetic_energy": "Na 88%"}, {"frequency_cm-1": 219, "symmetry": "B3g", "relative_intensity": null, "raman_active": true, "kinetic_energy": "Na 71%, O 28%"}, {"frequency_cm-1": 220, "symmetry": "B2g", "relative_intensity": null, "raman_active": true, "kinetic_energy": "Na 88%"}, {"frequency_cm-1": 220, "symmetry": "B3u (∥ a)", "relative_intensity": 0, "raman_active": false, "kinetic_energy": "Na 56%, F 37%"}, {"frequency_cm-1": 221, "symmetry": "B2u (∥ b)", "relative_intensity": 8, "raman_active": false, "kinetic_energy": "Na 79%"}, {"frequency_cm-1": 223, "symmetry": "Ag", "relative_intensity": null, "raman_active": true, "kinetic_energy": "Na 62%, F 34%"}, {"frequency_cm-1": 224, "symmetry": "B1g", "relative_intensity": null, "raman_active": true, "kinetic_energy": "Na 76%, O 20%"}, {"frequency_cm-1": 225, "symmetry": "Au", "relative_intensity": null, "raman_active": false, "kinetic_energy": "Na 79%"}, {"frequency_cm-1": 229, "symmetry": "B1u (∥ c)", "relative_intensity": 9, "raman_active": false, "kinetic_energy": "Na 82%"}, {"frequency_cm-1": 236, "symmetry": "B2g", "relative_intensity": null, "raman_active": true, "kinetic_energy": "Na 92%"}, {"frequency_cm-1": 240, "symmetry": "B3g", "relative_intensity": null, "raman_active": true, "kinetic_energy": "Na 54%, F 30%"}, {"frequency_cm-1": 240, "symmetry": "B2u (∥ b)", "relative_intensity": 3, "raman_active": false, "kinetic_energy": "Na 72%, O 24%"}, {"frequency_cm-1": 242, "symmetry": "B1u (∥ c)", "relative_intensity": 5, "raman_active": false, "kinetic_energy": "Na 72%"}, {"frequency_cm-1": 244, "symmetry": "Au", "relative_intensity": null, "raman_active": false, "kinetic_energy": "F 61%, Na 35%"}, {"frequency_cm-1": 244, "symmetry": "B3u (∥ a)", "relative_intensity": 0, "raman_active": false, "kinetic_energy": "Na 92%"}, {"frequency_cm-1": 245, "symmetry": "B3g", "relative_intensity": null, "raman_active": true, "kinetic_energy": "Na 55%, F 38%"}, {"frequency_cm-1": 248, "symmetry": "Ag", "relative_intensity": null, "raman_active": true, "kinetic_energy": "Na 82%"}, {"frequency_cm-1": 255, "symmetry": "B3u (∥ a)", "relative_intensity": 11, "raman_active": false, "kinetic_energy": "F 51%, Na 47%"}, {"frequency_cm-1": 257, "symmetry": "Ag", "relative_intensity": null, "raman_active": true, "kinetic_energy": "Na 49%, F 49%"}, {"frequency_cm-1": 263, "symmetry": "B2u (∥ b)", "relative_intensity": 26, "raman_active": false, "kinetic_energy": "F 72%, Na 18%"}, {"frequency_cm-1": 268, "symmetry": "B1u (∥ c)", "relative_intensity": 21, "raman_active": false, "kinetic_energy": "F 50%, Na 42%"}, {"frequency_cm-1": 276, "symmetry": "B1g", "relative_intensity": null, "raman_active": true, "kinetic_energy": "F 72%, Na 21%"}, {"frequency_cm-1": 282, "symmetry": "Ag", "relative_intensity": null, "raman_active": true, "kinetic_energy": "Na 53%, F 45%"}, {"frequency_cm-1": 284, "symmetry": "B3u (∥ a)", "relative_intensity": 10, "raman_active": false, "kinetic_energy": "Na 55%, F 40%"}, {"frequency_cm-1": 297, "symmetry": "B2g", "relative_intensity": null, "raman_active": true, "kinetic_energy": "F 45%, Na 24%, O 22%"}, {"frequency_cm-1": 317, "symmetry": "B2u (∥ b)", "relative_intensity": 1, "raman_active": false, "kinetic_energy": "O 89%", "motion": "bends MoO₄ groups"}, {"frequency_cm-1": 320, "symmetry": "Ag", "relative_intensity": null, "raman_active": true, "kinetic_energy": "O 95%", "motion": "bends MoO₄ groups"}, {"frequency_cm-1": 324, "symmetry": "Au", "relative_intensity": null, "raman_active": false, "kinetic_energy": "O 88%", "motion": "bends MoO₄ groups"}, {"frequency_cm-1": 327, "symmetry": "B1g", "relative_intensity": null, "raman_active": true, "kinetic_energy": "O 92%", "motion": "bends MoO₄ groups"}, {"frequency_cm-1": 328, "symmetry": "B2g", "relative_intensity": null, "raman_active": true, "kinetic_energy": "O 92%", "motion": "bends MoO₄ groups"}, {"frequency_cm-1": 328, "symmetry": "B3u (∥ a)", "relative_intensity": 0, "raman_active": false, "kinetic_energy": "O 93%", "motion": "bends MoO₄ groups"}, {"frequency_cm-1": 330, "symmetry": "B3g", "relative_intensity": null, "raman_active": true, "kinetic_energy": "O 94%", "motion": "bends MoO₄ groups"}, {"frequency_cm-1": 335, "symmetry": "B1u (∥ c)", "relative_intensity": 2, "raman_active": false, "kinetic_energy": "O 78%", "motion": "bends MoO₄ groups"}, {"frequency_cm-1": 338, "symmetry": "B1u (∥ c)", "relative_intensity": 1, "raman_active": false, "kinetic_energy": "O 71%, F 22%", "motion": "bends MoO₄ groups"}, {"frequency_cm-1": 340, "symmetry": "Au", "relative_intensity": null, "raman_active": false, "kinetic_energy": "O 83%", "motion": "bends MoO₄ groups"}, {"frequency_cm-1": 343, "symmetry": "B2u (∥ b)", "relative_intensity": 15, "raman_active": false, "kinetic_energy": "O 81%", "motion": "bends MoO₄ groups"}, {"frequency_cm-1": 344, "symmetry": "B1u (∥ c)", "relative_intensity": 14, "raman_active": false, "kinetic_energy": "O 67%, F 19%", "motion": "bends MoO₄ groups"}, {"frequency_cm-1": 348, "symmetry": "B3u (∥ a)", "relative_intensity": 6, "raman_active": false, "kinetic_energy": "O 82%, Mo 15%", "motion": "bends MoO₄ groups"}, {"frequency_cm-1": 348, "symmetry": "B2g", "relative_intensity": null, "raman_active": true, "kinetic_energy": "F 47%, O 43%"}, {"frequency_cm-1": 354, "symmetry": "Ag", "relative_intensity": null, "raman_active": true, "kinetic_energy": "O 83%, Mo 16%", "motion": "bends MoO₄ groups"}, {"frequency_cm-1": 359, "symmetry": "Ag", "relative_intensity": null, "raman_active": true, "kinetic_energy": "O 85%", "motion": "bends MoO₄ groups"}, {"frequency_cm-1": 360, "symmetry": "B1g", "relative_intensity": null, "raman_active": true, "kinetic_energy": "O 85%", "motion": "bends MoO₄ groups"}, {"frequency_cm-1": 362, "symmetry": "B3g", "relative_intensity": null, "raman_active": true, "kinetic_energy": "O 84%", "motion": "bends MoO₄ groups"}, {"frequency_cm-1": 362, "symmetry": "B2g", "relative_intensity": null, "raman_active": true, "kinetic_energy": "F 44%, O 43%"}, {"frequency_cm-1": 363, "symmetry": "B3u (∥ a)", "relative_intensity": 2, "raman_active": false, "kinetic_energy": "O 81%", "motion": "bends MoO₄ groups"}, {"frequency_cm-1": 369, "symmetry": "B1u (∥ c)", "relative_intensity": 0, "raman_active": false, "kinetic_energy": "F 52%, O 37%"}, {"frequency_cm-1": 387, "symmetry": "B2g", "relative_intensity": null, "raman_active": true, "kinetic_energy": "O 58%, Na 20%, F 15%", "motion": "bends MoO₄ groups"}, {"frequency_cm-1": 820, "symmetry": "Ag", "relative_intensity": null, "raman_active": true, "kinetic_energy": "O 80%, Mo 19%", "motion": "stretches Mo–O antisymmetrically"}, {"frequency_cm-1": 823, "symmetry": "B2g", "relative_intensity": null, "raman_active": true, "kinetic_energy": "O 80%, Mo 19%", "motion": "stretches Mo–O antisymmetrically"}, {"frequency_cm-1": 823, "symmetry": "B3u (∥ a)", "relative_intensity": 100, "raman_active": false, "kinetic_energy": "O 80%, Mo 19%", "motion": "stretches Mo–O antisymmetrically"}, {"frequency_cm-1": 828, "symmetry": "B1u (∥ c)", "relative_intensity": 0, "raman_active": false, "kinetic_energy": "O 80%, Mo 19%", "motion": "stretches Mo–O antisymmetrically"}, {"frequency_cm-1": 855, "symmetry": "Au", "relative_intensity": null, "raman_active": false, "kinetic_energy": "O 80%, Mo 20%", "motion": "stretches Mo–O antisymmetrically"}, {"frequency_cm-1": 859, "symmetry": "B3g", "relative_intensity": null, "raman_active": true, "kinetic_energy": "O 80%, Mo 20%", "motion": "stretches Mo–O antisymmetrically"}, {"frequency_cm-1": 860, "symmetry": "Ag", "relative_intensity": null, "raman_active": true, "kinetic_energy": "O 80%, Mo 20%", "motion": "stretches Mo–O antisymmetrically"}, {"frequency_cm-1": 862, "symmetry": "B2g", "relative_intensity": null, "raman_active": true, "kinetic_energy": "O 80%, Mo 20%", "motion": "stretches Mo–O antisymmetrically"}, {"frequency_cm-1": 877, "symmetry": "B2u (∥ b)", "relative_intensity": 86, "raman_active": false, "kinetic_energy": "O 80%, Mo 19%", "motion": "stretches Mo–O antisymmetrically"}, {"frequency_cm-1": 880, "symmetry": "B1u (∥ c)", "relative_intensity": 87, "raman_active": false, "kinetic_energy": "O 80%, Mo 19%", "motion": "stretches Mo–O antisymmetrically"}, {"frequency_cm-1": 882, "symmetry": "B1g", "relative_intensity": null, "raman_active": true, "kinetic_energy": "O 80%, Mo 20%", "motion": "stretches Mo–O antisymmetrically"}, {"frequency_cm-1": 923, "symmetry": "B3u (∥ a)", "relative_intensity": 4, "raman_active": false, "kinetic_energy": "O 99%", "motion": "stretches Mo–O symmetrically"}, {"frequency_cm-1": 923, "symmetry": "B1u (∥ c)", "relative_intensity": 0, "raman_active": false, "kinetic_energy": "O 99%", "motion": "stretches Mo–O symmetrically"}, {"frequency_cm-1": 926, "symmetry": "B2g", "relative_intensity": null, "raman_active": true, "kinetic_energy": "O 99%", "motion": "stretches Mo–O symmetrically"}, {"frequency_cm-1": 926, "symmetry": "Ag", "relative_intensity": null, "raman_active": true, "kinetic_energy": "O 99%", "motion": "stretches Mo–O symmetrically"}, {"frequency_cm-1": 934, "symmetry": "B3u (∥ a)", "relative_intensity": 0, "raman_active": false, "kinetic_energy": "O 81%, Mo 18%", "motion": "stretches Mo–O antisymmetrically"}]}, "ground_state": {"method": "r²SCAN", "program": "dft", "energy_above_hull_meV_per_atom": 15, "magnetic_order": "none"}, "notes_on_the_results": {"notes": ["The second strongest line, at 880 cm⁻¹, is 87% as strong as the strongest, so a small error could make them change places.", "The Born charges, as means over directions and each element's atoms, are 1.16 for Na, 3.18 for Mo, −1.36 for O and −1.21 for F. A line's dipole needn't follow from the mean Born charges, since their principal values run from −2.64 to −0.71 for O."]}, "run_times": {"this_property": ["r²SCAN DFPT Γ-point phonons, permittivity and Born charges with their ground state (36 atoms, 16 k-points, further k-points of its own for the field's response): 3.4 min on 16 vCPUs (Intel Xeon)."]}}